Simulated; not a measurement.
{"formula": "CaV2O5", "space_group": "Pmmn", "property": "lattice thermal conductivity", "of": {"temperature_K": 600}, "method": {"name": "the phonons' Boltzmann equation with three-phonon, four-phonon and isotope scattering but none by spins, and wave-like tunnelling between branches, on forces from r²SCAN+U", "program": "The DFT code, phono3py 4.13 and FourPhonon 1.3, with our own scripts for the force constants", "known_error": "In our test of r²SCAN near 300 K on 44 crystals that are bonded in three dimensions, it lay typically 13% above single crystals' measured values and 50% above polycrystals', and one in ten was off by a factor of 2. None of those was a metal or a magnet, or held hydrogen."}, "notes": ["The crystal is taken as perfectly ordered, and any mixing of its elements on one kind of site, as in a solid solution, would usually lower the conductivity, and greatly if their masses differ widely.", "The conductivity is a mean over directions, for the perfect lattice as it is at 0 K, whether or not that survives to this temperature.", "The force constants were fitted to the forces in 86 randomly displaced supercells, with Born charges found by perturbation theory with PBEsol+U, on the crystal as relaxed in that.", "The forces are those of its antiferromagnetic order at 0 K. Heat that the spins carry is left out, and so is their scattering of phonons. In our test at 300 K, MnF₂, MnO and MnTe, and NiO and Fe₂O₃ with a U, came out at 0.7 to 1.4 times their measured conductivities, but Cr₂O₃ at 3.4 times.", "The strongest bonds set the cubic forces' share, which says little of a loosely held atom.", "The carriers' medians are weighted by the heat that each mode carries, and that of the free path needn't be the product of the other two. These medians follow whichever modes still carry the heat, so more scattering can raise them.", "Branches are counted from the lowest at each wavevector.", "The phonons' mesh has 585 wavevectors, and a listed mode's share of the heat is that of all its equivalent wavevectors together. The modes nearest Γ also stand for the longer waves that the mesh misses, so their shares, and those of the lowest frequencies, depend on the mesh.", "Tunnelling between branches is in the conductivity, and is left out of the shares of the heat and of the medians. Tunnelling isn't calculated again for any figure in grains, with one isotope or without four-phonon scattering.", "The grains' walls are taken to scatter every phonon.", "The heat capacity and the diffusivity too are the vibrations' alone.", "Wavevectors q are in the reciprocal axes of the conventional cell.", "The remaining notes are on the crystal's structure and ground state.", "r²SCAN+U can choose the wrong magnetic order, or give one to a crystal that really has none.", "A U can give moments to a compound with one d electron that really has none, as it does the metal SrVO₃, and VO₂, whose ions really pair."], "values": {"conductivity_W_per_m_K": 3.4, "conductivity_by_axis_W_per_m_K": {"a": 4.3, "b": 3.7, "c": 2.3}, "isotopically_pure_conductivity_W_per_m_K": 3.4, "conductivity_in_100_nm_grains_W_per_m_K": 3.0, "lattice_thermal_diffusivity_mm2_per_s": 1.1, "isochoric_heat_capacity_MJ_per_m3_K": 3.02, "heat_carriers": {"median_free_path_nm": 4.7, "median_speed_km_per_s": 3.1, "median_lifetime_ps": 1.6, "percent_of_heat_capacity_that_carries_half_the_heat": 2.7}, "frequency_below_which_heat_is_carried_cm-1": {"50%": 105, "90%": 553}, "percent_of_heat_by_frequency_cm-1": {"0 to 100": 48, "100 to 200": 23, "200 to 300": 4, "300 to 400": 9, "400 to 500": 4, "500 to 600": 4, "600 to 700": 3, "over 700": 5}, "percent_of_heat_by_branch": {"1": 19, "2": 15, "3": 15, "4": 6, "5": 6, "6": 3, "7 to 48": 35}, "modes_that_carry_the_most_heat": [{"branch": 3, "at": "q = (0, 1/5, 0)", "equivalent_wavevectors": 2, "frequency_cm-1": 39, "speed_km_per_s": 5.9, "lifetime_ps": 19, "percent_of_heat": 2.3}, {"branch": 1, "at": "q = (1/13, 0, 1/9)", "equivalent_wavevectors": 4, "frequency_cm-1": 31, "speed_km_per_s": 3.0, "lifetime_ps": 26, "percent_of_heat": 1.9}, {"branch": 3, "at": "q = (0, 0, 1/9)", "equivalent_wavevectors": 2, "frequency_cm-1": 36, "speed_km_per_s": 4.8, "lifetime_ps": 16, "percent_of_heat": 1.8}, {"branch": 1, "at": "q = (0, 1/5, 1/9)", "equivalent_wavevectors": 4, "frequency_cm-1": 32, "speed_km_per_s": 3.2, "lifetime_ps": 22, "percent_of_heat": 1.8}, {"branch": 3, "at": "q = (1/13, 0, 0)", "equivalent_wavevectors": 2, "frequency_cm-1": 48, "speed_km_per_s": 6.5, "lifetime_ps": 7.8, "percent_of_heat": 1.6}, {"branch": 2, "at": "q = (0, 1/5, 0)", "equivalent_wavevectors": 2, "frequency_cm-1": 29, "speed_km_per_s": 4.8, "lifetime_ps": 17, "percent_of_heat": 1.4}, {"branch": 1, "at": "q = (1/13, 1/5, 0)", "equivalent_wavevectors": 4, "frequency_cm-1": 31, "speed_km_per_s": 3.6, "lifetime_ps": 14, "percent_of_heat": 1.4}, {"branch": 3, "at": "q = (0, 1/5, 1/9)", "equivalent_wavevectors": 4, "frequency_cm-1": 51, "speed_km_per_s": 5.1, "lifetime_ps": 6.4, "percent_of_heat": 1.3}], "heat_capacity_weighted_anharmonic_linewidth_percent_of_frequency": 3.5, "cubic_forces_at_classical_thermal_displacements_percent_of_harmonic": 22, "four_phonon_percent_of_heat_carrying_phonons_scattering": 14, "tunnelling_percent_of_conductivity": 14}, "structure": {"origin_choice": 2, "cell": {"a": 3.57, "b": 11.334, "c": 4.94}, "sites": [["Ca", "2a", 0.25, 0.25, 0.1527], ["V", "4e", 0.25, 0.5966, 0.3876], ["O", "2b", 0.25, 0.75, 0.546], ["O", "4e", 0.25, 0.0745, 0.4645], ["O", "4e", 0.25, 0.624, 0.0597]], "relaxed_in": "r²SCAN+U (U = 1 eV on V)", "starting_structure": "a calculated one from the Materials Project"}, "ground_state": {"method": "r²SCAN+U", "program": "dft", "energy_above_hull_meV_per_atom": 0, "magnetic_order": "antiferromagnetic"}, "notes_on_the_results": {"notes": ["The conductivity would be 19% higher without four-phonon scattering, and 1% lower in the relaxation-time approximation.", "Our own correction for the longest sound waves, which phono3py's mesh samples poorly, gives 8% of the conductivity.", "A separate calculation of its harmonic spectrum, by frozen waves, found no imaginary mode at its own wavevectors."]}, "run_times": {"this_property": ["Drawing of randomly displaced supercells: 1 s on 4 vCPUs (AMD EPYC).", "r²SCAN+U single point, 90 runs (spin-polarised): from 38 s (48 atoms, 12 k-points) to 4.9 min (80 atoms, 10 k-points) on 16 vCPUs, summing to 3.3 h.", "PBEsol+U single point, 4 runs (16 atoms, spin-polarised): from 3 s to 15 s (both of those: 24 k-points, light settings) on 4 vCPUs, summing to 35 s.", "PBEsol+U single point (16 atoms, 216 k-points, spin-polarised): 33 s on 16 vCPUs (AMD EPYC).", "PBEsol+U search for the lowest filling of the orbitals, 2 runs (16 atoms, 18 k-points, spin-polarised, light settings): 19 to 21 s each on 4 vCPUs (Intel Xeon).", "PBEsol+U relaxation (16 atoms, 48 k-points, spin-polarised, 7 steps): 35 s on 16 vCPUs (Intel Xeon).", "PBEsol+U single point with band energies, 3 runs (16 atoms, 216 k-points, spin-polarised): from 24 s (bands at 70 k-points) to 42 s (bands at 121 k-points) on 16 vCPUs (Intel Xeon), summing to 1.7 min.", "PBEsol+U DFPT permittivity and Born charges with their ground state (16 atoms, 80 k-points, 320-point k-mesh for the field's response in a reduced basis, spin-polarised): 4.9 min on 16 vCPUs (AMD EPYC).", "phono3py and FourPhonon, phonon Boltzmann transport with three-phonon scattering and randomly sampled four-phonon processes, after a fit of force constants to given forces (16 atoms, 585 three-phonon q-points): 6.1 min on 16 vCPUs (AMD EPYC).", "Together these used 56 vCPU-hours."]}}